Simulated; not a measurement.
{"formula": "Ca3Au4Sn2", "space_group": "C2/m", "property": "optical response and colour of a metal", "method": {"name": "r²SCAN", "program": "dft", "known_error": "In our tests on 21 metals, its reflectance near 633 nm missed the measured one by 4 percentage points in the median, but by 19 to 28 in copper, TiN and AuAl₂, and in an earlier test by 38 in VN."}, "notes": ["The spectrum is that of independent particles, without local fields or spin–orbit coupling. The free electrons' damping isn't calculated, but taken as 0.1 eV. The transitions between bands are smeared by 0.1 eV, and their lifetimes, which would smooth peaks and dips, are left out.", "A reflectance is a flat surface's at normal incidence, and the colour is that of its mirror reflection in daylight. They and ε are means over polarisations. The film is free-standing and has that mean ε, and the sunlight is AM1.5G. The sphere is far smaller than the wavelength, and a value for a range is a mean over photon energy. The dip is the lowest clear local minimum from 390 to 750 nm, and its place is only rough.", "r²SCAN puts the filled d bands of Au too high, so any transitions from them begin too low, in a true metal by some tenths of an eV.", "The lowest plasmon is taken as the first energy at which ε₁ rises through zero with an ε₂ under 2, or under 5 if that zero is sharp. The strongest peak of energy loss can lie far higher. Over 8 eV ε₁ often grazes zero, so the plasmon can be many eV wide, and another zero could have counted. Its energy hasn't been tested against measurement."], "values": {"unscreened_plasma_energy_of_free_electrons_eV": 4.08, "least_unscreened_plasma_energy_over_polarisations_eV": 2.88, "polarisation_of_plasmon_and_onset": "in the direction in which the crystal conducts best", "lowest_plasmon_eV": 11.48, "interband_onset_eV": null, "reflectance_percent": {"450 nm": 54, "550 nm": 53, "633 nm": 53, "650 nm": 53}, "permittivity_at_633_nm": {"ε1": -2.8, "ε2": 16}, "dip_in_reflectance": {"wavelength_nm": 570, "reflectance_percent": 52}, "interband_ε2": {"0.5 eV": 52, "0.75 eV": 31, "1 eV": 26, "1.25 eV": 25, "1.5 eV": 19, "2 eV": 15, "3 eV": 7.4, "5 eV": 6.1}, "plasmonic_quality_−ε1/ε2_at_633_nm": 0.18, "colour_CIELAB": {"L*": 78, "a*": -1, "b*": -1, "C*": 2}, "sunlight_absorbed_by_an_opaque_piece_percent": 41, "daylight_through_a_10_nm_film_percent": 29, "width_of_hyperbolic_range_eV": 0.0, "absorption_of_a_small_sphere_in_water_um2_per_um3": {"400 to 700 nm": 23, "700 to 1350 nm": 6.6}, "mean_interband_ε2_from_800_to_2500_nm": 28}, "structure": {"cell": {"a": 11.163, "b": 4.666, "c": 9.048, "beta": 115.48}, "sites": [["Ca", "2a", 0, 0, 0], ["Ca", "4i", 0.3567, 0, 0.3091], ["Au", "4i", 0.0824, 0, 0.4165], ["Au", "4i", 0.2792, 0, 0.9382], ["Sn", "4i", 0.3497, 0, 0.6829]], "relaxed_in": "r²SCAN", "starting_structure": "a calculated one from the Alexandria database"}, "ground_state": {"method": "r²SCAN", "program": "dft", "energy_above_hull_meV_per_atom": 32, "magnetic_order": "none"}, "notes_on_the_results": {"notes": ["The free electrons' plasma energy is 4.08 eV (5.2 along b, 3.8 at 26° from c and 2.9 at 51° from a). The plasmon is given for light polarised in the direction in which the crystal conducts best. That polarisation's ε₁ first rises through zero at 1.57 eV, but with an ε₂ of 15 that is too damped to count as a plasmon. The lowest zero that is sharp, or has little loss, is the plasmon at 11.48 eV.", "Up to 8 eV, the mean ε₂ of the transitions between bands has a local peak of 7.2 at 4.2 eV. For light polarised in the direction in which the crystal conducts best, the ε₂ of the transitions between bands is already over 1 at 0.3 eV, the lowest energy that is looked at, so no onset is given. A clear window, in which it stays under 1 just above the plasmon, is looked for only where the plasmon lies under 5 eV.", "At 633 nm, by axis, ε is −6.7 + 17i at 46° from a, −1.8 + 19i along b and 0.13 + 12i at 20° from c. Depending on the polarisation, the reflectance runs from 45 to 60%, a contrast of 15 points.", "Between 0.5 and 5 eV, a small sphere of it in water absorbs with its most prominent peak at 3.36 eV, where its cross-section for each volume is 56 μm² per μm³ and ε is −1.4 + 5.0i for the polarisation that absorbs most. By 5 eV that cross-section has risen further, to 73. The sphere's plasmon needs ε₁ near −3.5 and a small ε₂.", "From 3.56 eV to 5.62 eV, ε₁ is negative for one polarisation and positive for another, and that is the widest of several such stretches. But to count as hyperbolic it has to be larger in size than ε₂ in both, and no such range is 0.05 eV wide. Within that stretch it comes nearest at 4.72 eV, where ε is −1.9 + 6.8i at 4° from c and 0.82 + 6.0i nearly perpendicular to the bc plane."]}, "run_times": {"this_property": ["r²SCAN single point with independent-particle optics (9 atoms, 288 k-points, 144 bands, k·p interpolation between the k-points): 4.1 min on 4 vCPUs (AMD EPYC)."]}}